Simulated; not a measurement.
{"formula": "K2MnCl4·2H2O", "space_group": "I-42m", "property": "band gap", "method": {"name": "HSE06, without phonons or spin–orbit coupling", "program": "dft"}, "notes": ["Whether the gap is direct is judged in the zone of the magnetic cell, which is twice as large as the crystal's primitive cell and folds its bands.", "Excitations within a partly filled d shell can absorb light far below this gap.", "The remaining notes are on the crystal's structure and ground state.", "r²SCAN+U can choose the wrong magnetic order, or give one to a crystal that really has none."], "values": {"band_gap_eV": 5.05, "gap_type": "direct", "least_direct_gap_eV": 5.05, "sizes_of_the_largest_moments_within_atomic_spheres_μB": {"Mn": 4.27}}, "structure": {"cell": {"a": 7.365, "c": 8.148}, "sites": [["K", "4d", 0, 0.5, 0.25], ["Mn", "2a", 0, 0, 0], ["O", "4e", 0, 0, 0.2672], ["H", "8i", 0.0748, 0.0748, 0.3387], ["Cl", "8i", 0.2437, 0.2437, 0.9972]], "relaxed_in": "r²SCAN+U (U = 1.7 eV on Mn)", "starting_structure": "a calculated one from the Materials Project"}, "ground_state": {"method": "r²SCAN+U", "program": "dft", "energy_above_hull_meV_per_atom": 11, "band_gap_eV": 4.35, "magnetic_order": "antiferromagnetic"}, "notes_on_the_results": {"on_the_method": {"known_error": "We have no test on such salts of divalent manganese, and in our tests on ten ionic halides without moments, to which it gave 4 to 6 eV, HSE06 was 1.1 to 2.6 eV narrower than the measured band gap."}}, "run_times": {"this_property": ["HSE06 single point with band energies (26 atoms, 3×3×3 k-mesh, bands at 3 k-points, spin-polarised): 37 s on 16 vCPUs (Intel Xeon)."]}}